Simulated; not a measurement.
{"formula": "Rb2NaPBr6", "space_group": "Fm-3m", "property": "relaxed structure and formation energy", "method": {"name": "r²SCAN+rVV10", "program": "dft"}, "notes": ["A learned potential took the relaxation's first steps, and DFT finished it. No distortion of lower symmetry was looked for, except any that an order of spins or orbitals brings, so the crystal may be unstable against one.", "The hull is built from a list of measured and predicted phases of these elements, in the same method. Most of those were relaxed by a learned potential and then loosely by DFT, which in a few left the potential's cell as it was.", "Our list of phases has no other structure of this formula, so none was compared.", "The gap of a halide in r²SCAN+rVV10 is typically 25 to 35% too narrow, by our tests."], "structure": {"cell": {"a": 10.756}, "sites": [["Rb", "8c", 0.25, 0.25, 0.25], ["Na", "4a", 0, 0, 0], ["P", "4b", 0.5, 0.5, 0.5], ["Br", "24e", 0.2622, 0, 0]], "relaxed_in": "r²SCAN+rVV10", "before_relaxation": {"source": "a calculated one from the Alexandria database", "space_group": "Fm-3m", "cell": {"a": 11.025}, "sites": [["Rb", "8c", 0.25, 0.25, 0.25], ["Na", "4a", 0, 0, 0], ["P", "4b", 0.5, 0.5, 0.5], ["Br", "24e", 0.2654, 0, 0]]}}, "values": {"formation_energy_eV_per_atom": -1.266, "energy_above_hull_meV_per_atom": 55, "cohesive_energy_eV_per_atom": 2.79, "band_gap_eV": 2.32, "gap_is_direct": false, "least_direct_gap_eV": 2.57, "density_g_per_cm3": 3.76, "volume_Å3_per_atom": 31.11, "magnetic_order": "none", "dimensions_of_bonding": 3, "is_polar": false, "nearest_neighbours_Å": {"P–Br": 2.56, "Na–Br": 2.82, "Rb–Br": 3.81}, "neighbours": {"Rb": "12 Br at 3.81 Å [RbBr₁₂ cuboctahedron]", "Na": "6 Br at 2.82 Å [NaBr₆ octahedron]", "P": "6 Br at 2.56 Å", "Br": "1 P at 2.56 Å, 1 Na at 2.82 Å and 4 Rb at 3.81 Å"}, "lowest_mixture_of_other_formulas": [{"formula": "Rb3P2Br9", "space_group": "P-3m1", "share_of_atoms": 0.7, "formation_energy_eV_per_atom": -1.089, "structure_is_from": "our own calculations"}, {"formula": "NaBr", "space_group": "Fm-3m", "share_of_atoms": 0.2, "formation_energy_eV_per_atom": -1.8, "structure_is_from": "the Materials Project"}, {"formula": "RbBr", "space_group": "Pm-3m", "share_of_atoms": 0.1, "formation_energy_eV_per_atom": -1.985, "structure_is_from": "the Materials Project"}], "energy_above_that_mixture_meV_per_atom": 55}, "notes_on_the_results": {"notes": ["Through its 6 Br, Na shares corners with 6 P. Through its 6 Br, P shares corners with 6 Na. That count leaves out Rb.", "The formation energy is relative to bcc Rb, bcc Na, black P (measured enthalpies usually start from red P or else from white P, which lies higher) and solid Br₂.", "The RbBr in the mixture lies 3 meV per atom below its usual form, which is in space group Fm-3m (COD 9009737).", "No moments survive from a start with parallel spins.", "The band gap is indirect, from W to L. The least direct gap lies at L."], "on_the_method": {"known_error": "On compounds with a large volume per atom in our tests, it missed measured formation enthalpies by 0.06 eV per atom and volumes by 1.7% on average. Its competing phases and elements may have used any of our builds. Put on one zero, their energies agreed within 0.13 meV per atom in nine of ten, but about one magnetic run in fifty ended in another state."}}, "run_times": {"relaxation_and_ground_state": ["The learned potential PET-MAD, first guess at the structure, which DFT may not use (10 atoms): 10 s on 4 vCPUs (AMD EPYC).", "r²SCAN+rVV10 single point, 2 runs (10 atoms): 6 s (3×3×3 k-mesh, spin-polarised) and 9 s (5×5×5 k-mesh) on 4 vCPUs (Intel Xeon).", "r²SCAN+rVV10 relaxation (10 atoms, 3×3×3 k-mesh, 5 steps): 12 s on 4 vCPUs (Intel Xeon).", "r²SCAN+rVV10 single point with band energies, 2 runs (10 atoms, 3×3×3 k-mesh): 8 s (bands at 13 k-points) and 13 s (bands at 22 k-points) on 4 vCPUs (Intel Xeon).", "Together these used 3.9 vCPU-minutes."]}}